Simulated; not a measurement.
{"formula": "Cu6Zn3Sn3Se4S8", "space_group": "Cm", "property": "spin–orbit splittings at the band edges", "method": {"name": "r²SCAN with spin–orbit coupling", "program": "dft", "known_error": "In our tests on 11 semiconductors with no atom heavier than tellurium, r²SCAN's split-off energies were typically 5% under the measured ones (in Carrier and Wei, arXiv:cond-mat/0403409), while its gaps are usually too narrow, and its spin splittings have had only one test against measurement (Sakano et al., arXiv:1205.3005)."}, "notes": ["The bands, and so the gap, were made self-consistent with spin–orbit coupling, with no atom moved.", "Coordinates of k are in the reciprocal axes of the conventional cell.", "The remaining notes are on the crystal's structure and ground state.", "r²SCAN puts Cu's and Ag's filled d levels too high, so such a compound's gap is typically 0.6 to 1.1 eV too narrow, and can close."], "caution": "Some of these results are doubtful; see the notes after them.", "values": {"r²SCAN_gap_without_the_coupling_eV": 0.19, "r²SCAN_gap_with_the_coupling_eV": 0.19, "valence_top_at": "near k = (0.01, 0, 0)", "conduction_bottom_at": "near k = (0.01, 0, 0)", "valence_spin_splitting_meV": 1, "valence_spin_splitting_coefficient_α_eV_Å": 0.18, "conduction_spin_splitting_meV": 13, "conduction_spin_splitting_coefficient_α_eV_Å": 0.78}, "structure": {"cell": {"a": 7.799, "b": 7.742, "c": 17.033, "beta": 103.3}, "sites": [["Cu", "4b", 0, 0.2345, 0], ["Cu", "4b", 0.1628, 0.2498, 0.3289], ["Cu", "4b", 0.3354, 0.2361, 0.6698], ["Zn", "2a", 0.1785, 0, 0.8422], ["Zn", "2a", 0.507, 0, 0.5133], ["Zn", "2a", 0.8412, 0, 0.1723], ["Sn", "2a", 0.0023, 0, 0.5086], ["Sn", "2a", 0.3323, 0, 0.1702], ["Sn", "2a", 0.6662, 0, 0.8401], ["Se", "2a", 0.2189, 0, 0.4168], ["Se", "2a", 0.5495, 0, 0.0791], ["Se", "2a", 0.695, 0, 0.4161], ["Se", "2a", 0.8852, 0, 0.7499], ["S", "2a", 0.0335, 0, 0.084], ["S", "2a", 0.3686, 0, 0.7529], ["S", "4b", 0.0493, 0.2551, 0.5973], ["S", "4b", 0.2141, 0.2437, 0.9275], ["S", "4b", 0.3772, 0.2565, 0.2578]], "relaxed_in": "r²SCAN", "starting_structure": "a calculated one from the Materials Project"}, "ground_state": {"method": "r²SCAN", "program": "dft", "energy_above_hull_meV_per_atom": 18, "magnetic_order": "none"}, "notes_on_the_results": {"notes": ["r²SCAN's gap with the coupling, 0.19 eV, is well under HSE06's with spin–orbit coupling, 0.92, which can make the spin splittings many times too large.", "Without the coupling, neither edge is a threefold level that lies clear of the other bands, so no split-off energy is given.", "Spins at the valence edge: the band's two branches lie 1.1 meV apart. The edge lies 0.009 Å⁻¹ from Γ, where time reversal makes them meet, and under 1 meV higher than the band there. Near Γ they part by 2αk, with a linear coefficient α of 0.18 eV Å along [0 1 0], 0.06 roughly along [1 0 0], and next to nothing at right angles to both. The edge's offset is partly in a direction with less splitting, and parts the levels only as 0.003 Å⁻¹ would at the largest α. The spins mix Rashba's pattern with Dresselhaus's. Their component along any one axis makes up at most 90% of their squared length, with each direction of k weighted by its splitting squared. Rashba's pattern makes up 66% of the spins' squared length, with the same weights.", "Spins at the conduction edge: the band's two branches lie 13 meV apart. The edge lies 0.009 Å⁻¹ from Γ, where time reversal makes them meet, and 2.3 meV lower than the band there. Near Γ they part by 2αk, with a linear coefficient α of 0.78 eV Å roughly along [1 0 0], 0.24 along [0 1 0], and next to nothing at right angles to both. The spins keep mostly to one axis, along [0 1 0]. Their component along it makes up 91% of their squared length, with each direction of k weighted by its splitting squared. Rashba's pattern makes up 64% of the spins' squared length, with the same weights.", "The remaining notes are on the crystal's structure and ground state.", "The ground state's band edges weren't searched for again with spin–orbit coupling, so its gap with that may be too wide."]}, "run_times": {"this_property": ["r²SCAN+SOC single point with band energies (24 atoms, 48 k-points, with a search for the band edges over many further k-points): 3.0 min on 16 vCPUs (AMD EPYC)."]}}